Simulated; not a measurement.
{"formula": "Cs2LiY(BH4)6", "space_group": "Fm-3", "property": "Seebeck coefficient against doping and temperature", "of": {"carriers": "electrons"}, "method": {"name": "Boltzmann equation at a constant relaxation time, on r²SCAN's bands with spin–orbit coupling", "program": "The DFT code and BoltzTraP2 26.3.1", "known_error": "In our only tests with gaps over 1 eV in r²SCAN, on three oxides and TiCoSb, whose gaps reach 2.2 eV, it fell short of all 14 measured coefficients, typically by a third."}, "notes": ["BoltzTraP2 interpolated the bands from 52 k-points that symmetry leaves distinct, and misses further points near the edges by about 2 meV.", "Each mass is that of one parabolic band with as many electrons and the same conductivity or Seebeck coefficient.", "While one sign of carrier conducts, the coefficient depends on how the relaxation time changes with energy, and not on its length. The second set of values has scattering in proportion to the density of states, which in doped crystals missed measurements by more, nearly always falling short, and sometimes had the wrong sign.", "Doping only moves the Fermi level in the static crystal's bands, which is crude at 10²¹ per cm³. Phonon drag and polarons are left out, and whether the crystal can be so doped or so heated isn't calculated.", "The remaining notes are on the crystal's structure and ground state.", "The gap in r²SCAN is typically 20 to 30% too narrow, by our tests."], "caution": "Some of these results are doubtful; see the notes after them.", "values": {"net_doping_per_cm3": [1e+18, 1e+19, 1e+20, 1e+21], "seebeck_coefficient_microvolt_per_K": {"300 K": [-685, -487, -292, -115], "600 K": [-757, -558, -360, -165], "900 K": [-790, -592, -393, -196]}, "seebeck_coefficient_with_scattering_by_density_of_states_microvolt_per_K": {"300 K": [-612, -414, -228, -87], "600 K": [-714, -516, -319, -135], "900 K": [-761, -563, -366, -173]}, "conductivity_over_relaxation_time_1e18_per_ohm_m_s": {"300 K": [0.019, 0.19, 1.9, 17], "600 K": [0.016, 0.16, 1.6, 14], "900 K": [0.013, 0.13, 1.3, 12]}, "fermi_level_above_the_conduction_band_bottom_eV": {"300 K": [-0.13, -0.08, -0.01, 0.08], "600 K": [-0.33, -0.21, -0.09, 0.04], "900 K": [-0.55, -0.38, -0.19, 0.0]}, "conductivity_mass_in_electron_masses": {"300 K": [1.5, 1.5, 1.5, 1.6], "600 K": [1.8, 1.8, 1.8, 2.0], "900 K": [2.2, 2.2, 2.2, 2.4]}, "seebeck_mass_in_electron_masses": {"300 K": [4.4, 4.4, 4.5, 4.3], "600 K": [3.8, 3.8, 3.8, 3.5], "900 K": [3.3, 3.3, 3.3, 3.1]}, "highest_power_factor_over_relaxation_time_1e10_W_per_m_K2_s": {"300 K": 25, "600 K": 40, "900 K": 45}, "doping_at_that_power_factor_per_cm3": {"300 K": 6e+20, "600 K": 8e+20, "900 K": 1e+21}, "seebeck_coefficient_at_that_power_factor_microvolt_per_K": {"300 K": -157, "600 K": -181, "900 K": -196}, "gap_of_these_bands_eV": 5.42}, "structure": {"cell": {"a": 11.099}, "sites": [["Cs", "8c", 0.25, 0.25, 0.25], ["Li", "4a", 0, 0, 0], ["Y", "4b", 0.5, 0.5, 0.5], ["B", "24e", 0.2507, 0, 0], ["H", "48h", 0, 0.0911, 0.1909], ["H", "48h", 0, 0.1851, 0.4092]], "relaxed_in": "r²SCAN", "starting_structure": "a calculated one from the Materials Cloud three-dimensional crystals database, as copied in the data set Massive Atomic Diversity"}, "ground_state": {"method": "r²SCAN", "program": "dft", "energy_above_hull_meV_per_atom": 0, "magnetic_order": "none"}, "notes_on_the_results": {"notes": ["The bands have a gap of 5.42 eV, against a gap of 5.44 eV without spin–orbit coupling.", "Within 0.3 eV of their bottom, the conduction bands have minima at Γ (one valley, shared by 2 bands) and at Γ (one valley, 0.04 eV higher).", "The highest power factor is sought among the dopings of 10¹⁷ to 10²¹ per cm³ that give the coefficient the carriers' own sign, and leave the Fermi level within 0.5 eV of the gap. At 900 K it is still rising at one of those limits."]}, "run_times": {"this_property": ["r²SCAN+SOC single point with band energies, 2 runs (34 atoms, 3×3×3 k-mesh): 8 s (bands at 11 k-points) and 25 s (bands at 69 k-points) on 16 vCPUs (Intel Xeon).", "BoltzTraP2, band interpolation and Boltzmann transport (34 atoms, 16 bands, 52 irreducible k-points): 5 s on 4 vCPUs (Intel Xeon).", "BoltzTraP2, band interpolation and search for valleys (34 atoms, 16 bands, 52 irreducible k-points): 2 s on 4 vCPUs (Intel Xeon).", "Together these used 9.3 vCPU-minutes."]}}